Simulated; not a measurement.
{"material": "amorphous Nb₀.₇Hf₀.₃O₂.₃₅ on GaN", "family": "amorphous insulators on GaN and silicon carbide", "design": {"channel": "GaN", "host": "Nb", "guest": "Hf", "share": 0.3, "nitrogen": 0}, "what": "one periodic stack of amorphous Nb₀.₇Hf₀.₃O₂.₃₅ and GaN(0001), with two interfaces", "formula": "Ga120Hf9Nb22H18N120O82", "method": "Quenched from the melt with the learned potential PET-MAD, and partly relaxed in r²SCAN with the channel's inner planes held. The barriers use this stack's line-up, HSE06 edges for the channel, and dielectric-dependent PBE0 edges for the vibrating glass. The channel is two mirrored halves, whose backs are capped with hydrogen and face each other across a gap.", "check_against_measurements": {"summary": "Barriers for holes were compared with 18 photoemission values from three groups, mostly of simple oxides on GaN. A change of insulator within one group's values was 0.63 eV off, against 1.03 eV for predicting no change, but among the metal oxides alone it was hardly better than predicting no change. Barriers for electrons failed the same check (1.6 eV off, no better than no change), and oxynitrides, the interface's own dipole and the other properties are unchecked.", "properties": {"barrier for holes": {"bar": "missed, with an error in a change of 0.63 eV, where 0.5 was allowed and predicting no change gives 1.03", "least_change_taken_as_resolved": "0.65 eV"}}, "failed": {"barrier for electrons": "an error in a change of 1.63 eV, against a bar of 0.50 and 1.60 for predicting no change"}}, "known_limit": "Against 12 measured cases on GaN and SiC, ten of this method's conduction edges were within about 0.8 eV, as often high as low. MgO's was about 3 eV too low, and that of an oxide of Al and Ti 1.5 eV too high. So a change in the barrier for electrons between insulators was no better than predicting none.", "caveats": ["By our own rule, a cell is partly crystallised if its cations' strongest Bragg peak is over half a perfect crystal's. Glassy ones have 0.15 to 0.4 of it, and some lie between.", "The hybrid's gaps of these glasses can miss those of real films by about 2 eV either way. Silica's is 9.9 eV against a measured 8.9 (Afanas'ev and Stesmans, 2000), and MgO's barriers on GaN are 2.3 eV for holes and 0.1 for electrons, against a measured 1.2 and 2.8 (Supardan and colleagues, 2019)."], "quench_ps": 13.8, "partly_crystallised": false, "strongest_bragg_peak_of_the_cations": 0.281, "barriers_ev": {"electrons": 0.702, "holes": 1.682}, "r2scan_gap_at_one_k_point_ev": 1.973, "largest_force_left_ev_angstrom": 0.691, "structure_from_learned_potential": {"lattice_angstrom": [[9.567, 5.524, 0.0], [-9.567, 5.524, 0.0], [0.0, 0.0, 49.194]], "sites_fractional": [["Ga", 0.0004, 0.5067, 0.5705], ["Ga", 0.1735, 0.84, 0.5699], ["Ga", 0.9987, 0.0039, 0.57], ["Ga", 0.1648, 0.3352, 0.5709], ["Ga", 0.3305, 0.6663, 0.5707], ["Ga", 0.3323, 0.1692, 0.5715], ["Ga", 0.4996, 0.5035, 0.5701], ["Ga", 0.6671, 0.8339, 0.57], ["Ga", 0.4984, 0.0034, 0.5701], ["Ga", 0.671, 0.3383, 0.5714], ["Ga", 0.8279, 0.6653, 0.5698], ["Ga", 0.8334, 0.1703, 0.5666], ["N", 0.1674, 0.6702, 0.5568], ["N", 0.3352, 0.0063, 0.5562], ["N", 0.1661, 0.17, 0.5575], ["N", 0.331, 0.4998, 0.5574], ["N", 0.4983, 0.8344, 0.5584], ["N", 0.5021, 0.3365, 0.5588], ["N", 0.6641, 0.6674, 0.5559], ["N", 0.8317, 0.0009, 0.5563], ["N", 0.6655, 0.1699, 0.5567], ["N", 0.8338, 0.5022, 0.5566], ["N", 0.0, 0.8352, 0.5591], ["N", 0.0022, 0.3405, 0.5571], ["Ga", 0.1668, 0.667, 0.5176], ["Ga", 0.3337, 0.0011, 0.5174], ["Ga", 0.1672, 0.1674, 0.5179], ["Ga", 0.3329, 0.4999, 0.5178], ["Ga", 0.4996, 0.8334, 0.5181], ["Ga", 0.5005, 0.3335, 0.5184], ["Ga", 0.6661, 0.6664, 0.5171], ["Ga", 0.833, 0.9993, 0.5171], ["Ga", 0.6657, 0.1673, 0.5173], ["Ga", 0.8333, 0.4998, 0.5175], ["Ga", 0.0002, 0.8333, 0.5182], ["Ga", 0.0014, 0.3354, 0.5174], ["N", 0.0, 0.5, 0.5045], ["N", 0.1667, 0.8333, 0.5045], ["N", 0.0, 0.0, 0.5045], ["N", 0.1667, 0.3333, 0.5045], ["N", 0.3333, 0.6667, 0.5045], ["N", 0.3333, 0.1667, 0.5045], ["N", 0.5, 0.5, 0.5045], ["N", 0.6667, 0.8333, 0.5045], ["N", 0.5, 0.0, 0.5045], ["N", 0.6667, 0.3333, 0.5045], ["N", 0.8333, 0.6667, 0.5045], ["N", 0.8333, 0.1667, 0.5045], ["Ga", 0.0, 0.5, 0.4648], ["Ga", 0.1667, 0.8333, 0.4648], ["Ga", 0.0, 0.0, 0.4648], ["Ga", 0.1667, 0.3333, 0.4648], ["Ga", 0.3333, 0.6667, 0.4648], ["Ga", 0.3333, 0.1667, 0.4648], ["Ga", 0.5, 0.5, 0.4648], ["Ga", 0.6667, 0.8333, 0.4648], ["Ga", 0.5, 0.0, 0.4648], ["Ga", 0.6667, 0.3333, 0.4648], ["Ga", 0.8333, 0.6667, 0.4648], ["Ga", 0.8333, 0.1667, 0.4648], ["N", 0.1667, 0.6667, 0.4517], ["N", 0.3333, 1.0, 0.4517], ["N", 0.1667, 0.1667, 0.4517], ["N", 0.3333, 0.5, 0.4517], ["N", 0.5, 0.8333, 0.4517], ["N", 0.5, 0.3333, 0.4517], ["N", 0.6667, 0.6667, 0.4517], ["N", 0.8333, 1.0, 0.4517], ["N", 0.6667, 0.1667, 0.4517], ["N", 0.8333, 0.5, 0.4517], ["N", 0.0, 0.8333, 0.4517], ["N", 1.0, 0.3333, 0.4517], ["Ga", 0.1667, 0.6667, 0.412], ["Ga", 0.3333, 1.0, 0.412], ["Ga", 0.1667, 0.1667, 0.412], ["Ga", 0.3333, 0.5, 0.412], ["Ga", 0.5, 0.8333, 0.412], ["Ga", 0.5, 0.3333, 0.412], ["Ga", 0.6667, 0.6667, 0.412], ["Ga", 0.8333, 1.0, 0.412], ["Ga", 0.6667, 0.1667, 0.412], ["Ga", 0.8333, 0.5, 0.412], ["Ga", 0.0, 0.8333, 0.412], ["Ga", 1.0, 0.3333, 0.412], ["N", 0.0, 0.5, 0.399], ["N", 0.1667, 0.8333, 0.399], ["N", 0.0, 0.0, 0.399], ["N", 0.1667, 0.3333, 0.399], ["N", 0.3333, 0.6667, 0.399], ["N", 0.3333, 0.1667, 0.399], ["N", 0.5, 0.5, 0.399], ["N", 0.6667, 0.8333, 0.399], ["N", 0.5, 0.0, 0.399], ["N", 0.6667, 0.3333, 0.399], ["N", 0.8333, 0.6667, 0.399], ["N", 0.8333, 0.1667, 0.399], ["Ga", 0.0, 0.5, 0.3592], ["Ga", 0.1667, 0.8333, 0.3592], ["Ga", 0.0, 0.0, 0.3592], ["Ga", 0.1667, 0.3333, 0.3592], ["Ga", 0.3333, 0.6667, 0.3592], ["Ga", 0.3333, 0.1667, 0.3592], ["Ga", 0.5, 0.5, 0.3592], ["Ga", 0.6667, 0.8333, 0.3592], ["Ga", 0.5, 0.0, 0.3592], ["Ga", 0.6667, 0.3333, 0.3592], ["Ga", 0.8333, 0.6667, 0.3592], ["Ga", 0.8333, 0.1667, 0.3592], ["N", 0.1667, 0.6667, 0.3462], ["N", 0.3333, 1.0, 0.3462], ["N", 0.1667, 0.1667, 0.3462], ["N", 0.3333, 0.5, 0.3462], ["N", 0.5, 0.8333, 0.3462], ["N", 0.5, 0.3333, 0.3462], ["N", 0.6667, 0.6667, 0.3462], ["N", 0.8333, 1.0, 0.3462], ["N", 0.6667, 0.1667, 0.3462], ["N", 0.8333, 0.5, 0.3462], ["N", 0.0, 0.8333, 0.3462], ["N", 1.0, 0.3333, 0.3462], ["H", 0.3333, 1.0, 0.3254], ["H", 0.1667, 0.1667, 0.3254], ["H", 0.3333, 0.5, 0.3254], ["H", 0.5, 0.8333, 0.3254], ["H", 0.6667, 0.6667, 0.3254], ["H", 0.6667, 0.1667, 0.3254], ["H", 0.8333, 0.5, 0.3254], ["H", 0.0, 0.8333, 0.3254], ["H", 1.0, 0.3333, 0.3254], ["Ga", 0.9988, 0.4947, 0.9986], ["Ga", 0.1619, 0.8313, 0.999], ["Ga", 0.9975, 0.9959, 0.0027], ["Ga", 0.1656, 0.33, 0.002], ["Ga", 0.3334, 0.6698, 0.9997], ["Ga", 0.3303, 0.1649, 0.9987], ["Ga", 0.5036, 0.501, 0.9995], ["Ga", 0.6666, 0.832, 0.0023], ["Ga", 0.4983, 0.9981, 0.002], ["Ga", 0.6696, 0.3311, 0.9999], ["Ga", 0.8355, 0.6578, 0.9995], ["Ga", 0.8342, 0.1645, 0.0006], ["N", 0.1635, 0.6641, 0.0119], ["N", 0.3297, 0.9985, 0.0123], ["N", 0.1664, 0.1637, 0.0142], ["N", 0.3353, 0.5013, 0.0118], ["N", 0.4989, 0.8315, 0.0144], ["N", 0.4999, 0.3311, 0.0115], ["N", 0.671, 0.6655, 0.0128], ["N", 0.8323, 0.999, 0.0139], ["N", 0.6671, 0.1646, 0.0138], ["N", 0.8345, 0.4942, 0.0136], ["N", 0.9955, 0.8281, 0.0137], ["N", 0.999, 0.3312, 0.0135], ["Ga", 0.1659, 0.6662, 0.0521], ["Ga", 0.3322, 0.9998, 0.0524], ["Ga", 0.1672, 0.1663, 0.0533], ["Ga", 0.3342, 0.5009, 0.0524], ["Ga", 0.4996, 0.833, 0.0534], ["Ga", 0.5, 0.3327, 0.052], ["Ga", 0.668, 0.6663, 0.0527], ["Ga", 0.8333, 0.0004, 0.0534], ["Ga", 0.6671, 0.1669, 0.053], ["Ga", 0.8338, 0.4993, 0.0528], ["Ga", 0.9993, 0.8319, 0.0529], ["Ga", 0.9994, 0.3335, 0.0529], ["N", 0.0, 0.5, 0.0658], ["N", 0.1667, 0.8333, 0.0658], ["N", 0.0, 0.0, 0.0658], ["N", 0.1667, 0.3333, 0.0658], ["N", 0.3333, 0.6667, 0.0658], ["N", 0.3333, 0.1667, 0.0658], ["N", 0.5, 0.5, 0.0658], ["N", 0.6667, 0.8333, 0.0658], ["N", 0.5, 0.0, 0.0658], ["N", 0.6667, 0.3333, 0.0658], ["N", 0.8333, 0.6667, 0.0658], ["N", 0.8333, 0.1667, 0.0658], ["Ga", 0.0, 0.5, 0.1056], ["Ga", 0.1667, 0.8333, 0.1056], ["Ga", 0.0, 0.0, 0.1056], ["Ga", 0.1667, 0.3333, 0.1056], ["Ga", 0.3333, 0.6667, 0.1056], ["Ga", 0.3333, 0.1667, 0.1056], ["Ga", 0.5, 0.5, 0.1056], ["Ga", 0.6667, 0.8333, 0.1056], ["Ga", 0.5, 0.0, 0.1056], ["Ga", 0.6667, 0.3333, 0.1056], ["Ga", 0.8333, 0.6667, 0.1056], ["Ga", 0.8333, 0.1667, 0.1056], ["N", 0.1667, 0.6667, 0.1186], ["N", 0.3333, 1.0, 0.1186], ["N", 0.1667, 0.1667, 0.1186], ["N", 0.3333, 0.5, 0.1186], ["N", 0.5, 0.8333, 0.1186], ["N", 0.5, 0.3333, 0.1186], ["N", 0.6667, 0.6667, 0.1186], ["N", 0.8333, 1.0, 0.1186], ["N", 0.6667, 0.1667, 0.1186], ["N", 0.8333, 0.5, 0.1186], ["N", 0.0, 0.8333, 0.1186], ["N", 1.0, 0.3333, 0.1186], ["Ga", 0.1667, 0.6667, 0.1584], ["Ga", 0.3333, 1.0, 0.1584], ["Ga", 0.1667, 0.1667, 0.1584], ["Ga", 0.3333, 0.5, 0.1584], ["Ga", 0.5, 0.8333, 0.1584], ["Ga", 0.5, 0.3333, 0.1584], ["Ga", 0.6667, 0.6667, 0.1584], ["Ga", 0.8333, 1.0, 0.1584], ["Ga", 0.6667, 0.1667, 0.1584], ["Ga", 0.8333, 0.5, 0.1584], ["Ga", 0.0, 0.8333, 0.1584], ["Ga", 1.0, 0.3333, 0.1584], ["N", 0.0, 0.5, 0.1714], ["N", 0.1667, 0.8333, 0.1714], ["N", 0.0, 0.0, 0.1714], ["N", 0.1667, 0.3333, 0.1714], ["N", 0.3333, 0.6667, 0.1714], ["N", 0.3333, 0.1667, 0.1714], ["N", 0.5, 0.5, 0.1714], ["N", 0.6667, 0.8333, 0.1714], ["N", 0.5, 0.0, 0.1714], ["N", 0.6667, 0.3333, 0.1714], ["N", 0.8333, 0.6667, 0.1714], ["N", 0.8333, 0.1667, 0.1714], ["Ga", 0.0, 0.5, 0.2112], ["Ga", 0.1667, 0.8333, 0.2112], ["Ga", 0.0, 0.0, 0.2112], ["Ga", 0.1667, 0.3333, 0.2112], ["Ga", 0.3333, 0.6667, 0.2112], ["Ga", 0.3333, 0.1667, 0.2112], ["Ga", 0.5, 0.5, 0.2112], ["Ga", 0.6667, 0.8333, 0.2112], ["Ga", 0.5, 0.0, 0.2112], ["Ga", 0.6667, 0.3333, 0.2112], ["Ga", 0.8333, 0.6667, 0.2112], ["Ga", 0.8333, 0.1667, 0.2112], ["N", 0.1667, 0.6667, 0.2242], ["N", 0.3333, 1.0, 0.2242], ["N", 0.1667, 0.1667, 0.2242], ["N", 0.3333, 0.5, 0.2242], ["N", 0.5, 0.8333, 0.2242], ["N", 0.5, 0.3333, 0.2242], ["N", 0.6667, 0.6667, 0.2242], ["N", 0.8333, 1.0, 0.2242], ["N", 0.6667, 0.1667, 0.2242], ["N", 0.8333, 0.5, 0.2242], ["N", 0.0, 0.8333, 0.2242], ["N", 1.0, 0.3333, 0.2242], ["H", 0.3333, 1.0, 0.2449], ["H", 0.1667, 0.1667, 0.2449], ["H", 0.3333, 0.5, 0.2449], ["H", 0.5, 0.8333, 0.2449], ["H", 0.6667, 0.6667, 0.2449], ["H", 0.6667, 0.1667, 0.2449], ["H", 0.8333, 0.5, 0.2449], ["H", 0.0, 0.8333, 0.2449], ["H", 1.0, 0.3333, 0.2449], ["O", 0.5408, 0.5308, 0.9626], ["O", 0.9558, 0.2795, 0.7658], ["Nb", 0.0209, 0.4317, 0.8617], ["Hf", 0.8388, 0.5124, 0.6349], ["O", 0.0162, 0.8348, 0.6913], ["O", 0.3611, 0.1691, 0.7727], ["Nb", 0.2299, 0.1452, 0.7472], ["O", 0.4949, 0.6497, 0.8592], ["Nb", 0.3696, 0.5316, 0.8847], ["Hf", 0.3494, 0.0324, 0.6324], ["Hf", 0.4961, 0.1359, 0.7957], ["O", 0.1013, 0.9788, 0.9192], ["Nb", 0.1326, 0.5657, 0.6904], ["O", 0.2711, 0.8522, 0.6585], ["O", 0.5844, 0.4502, 0.8504], ["O", 0.5129, 0.0082, 0.9648], ["O", 0.1399, 0.304, 0.9653], ["O", 0.1673, 0.2558, 0.8129], ["O", 0.1259, 0.8362, 0.963], ["O", 0.7759, 0.7588, 0.8551], ["O", 0.0366, 0.0823, 0.7584], ["Nb", 0.854, 0.4697, 0.933], ["O", 0.0572, 0.4484, 0.8226], ["O", 0.4346, 0.0572, 0.7061], ["Hf", 0.6773, 0.1711, 0.6309], ["Hf", 0.8798, 0.245, 0.6826], ["Nb", 0.6393, 0.6589, 0.8341], ["O", 0.698, 0.3228, 0.9629], ["O", 0.2729, 0.5268, 0.711], ["O", 0.1915, 0.9786, 0.7331], ["O", 0.2436, 0.5838, 0.657], ["O", 0.6985, 0.5447, 0.6527], ["O", 0.8603, 0.6242, 0.9632], ["Nb", 0.5664, 0.0639, 0.729], ["Nb", 0.3424, 0.3182, 0.8296], ["Nb", 0.9802, 0.1712, 0.627], ["O", 0.479, 0.5173, 0.6078], ["O", 0.2085, 0.5633, 0.7711], ["O", 0.4406, 0.4789, 0.8112], ["Nb", 0.6609, 0.6685, 0.6312], ["O", 0.5123, 0.0321, 0.6072], ["Hf", 0.2325, 0.9165, 0.6956], ["O", 0.991, 0.4389, 0.9092], ["O", 0.2979, 0.1741, 0.9614], ["O", 0.634, 0.7909, 0.8074], ["O", 0.4872, 0.8885, 0.7425], ["O", 0.7985, 0.1028, 0.6516], ["O", 0.7725, 0.617, 0.6053], ["O", 0.3946, 0.1785, 0.8256], ["O", 0.7544, 0.1255, 0.7155], ["O", 0.8437, 0.1814, 0.6043], ["O", 0.2126, 0.548, 0.8727], ["Nb", 0.984, 0.7977, 0.9372], ["O", 0.1903, 0.7263, 0.7098], ["O", 0.9876, 0.0323, 0.607], ["O", 0.2565, 0.3604, 0.7607], ["O", 0.298, 0.6333, 0.608], ["O", 0.0581, 0.3043, 0.6618], ["O", 0.8257, 0.1567, 0.9622], ["O", 0.5014, 0.6756, 0.7591], ["Nb", 0.3215, 0.5389, 0.7473], ["O", 0.3525, 0.7159, 0.963], ["O", 0.5012, 0.9528, 0.7959], ["O", 0.1457, 0.3293, 0.6098], ["O", 0.2266, 0.0579, 0.6672], ["O", 0.9606, 0.2578, 0.8657], ["Nb", 0.0971, 0.3918, 0.9337], ["O", 0.2667, 0.5149, 0.922], ["O", 0.0028, 0.5438, 0.6076], ["O", 0.5936, 0.1755, 0.7583], ["Nb", 0.7278, 0.4432, 0.8331], ["O", 0.8008, 0.3367, 0.658], ["O", 0.6786, 0.8075, 0.6063], ["O", 0.3167, 0.3606, 0.656], ["O", 0.99, 0.9957, 0.9647], ["O", 0.7468, 0.281, 0.9162], ["Nb", 0.34, 0.5097, 0.6343], ["O", 0.8691, 0.4759, 0.8577], ["O", 0.5201, 0.1347, 0.6538], ["O", 0.7082, 0.4901, 0.9186], ["O", 0.9803, 0.4191, 0.7068], ["O", 0.0046, 0.1744, 0.7091], ["O", 0.709, 0.3424, 0.6088], ["O", 0.2886, 0.244, 0.7146], ["O", 0.9837, 0.6587, 0.9171], ["Nb", 0.5134, 0.8231, 0.9422], ["O", 0.4681, 0.4606, 0.9061], ["O", 0.3205, 0.1539, 0.6081], ["O", 0.7893, 0.8136, 0.6563], ["O", 0.2334, 0.8558, 0.6055], ["O", 0.7965, 0.7607, 0.928], ["Hf", 0.1802, 0.2147, 0.6797], ["O", 0.5963, 0.9884, 0.9195], ["Nb", 0.6769, 0.1476, 0.9434], ["Nb", 0.616, 0.5887, 0.9287], ["Hf", 0.114, 0.3774, 0.7924], ["O", 0.6716, 0.2821, 0.812], ["O", 0.7574, 0.5925, 0.8123], ["Nb", 0.9771, 0.8755, 0.658], ["O", 0.0024, 0.7607, 0.6344], ["O", 0.5214, 0.7039, 0.9156], ["O", 0.302, 0.362, 0.8645], ["O", 0.7491, 0.981, 0.7616], ["O", 0.0806, 0.2276, 0.9175], ["O", 0.0196, 0.5832, 0.6623], ["O", 0.9983, 0.4655, 0.9606], ["Hf", 0.1695, 0.6895, 0.6308], ["Nb", 0.5778, 0.8552, 0.7779], ["O", 0.6502, 0.8405, 0.9649], ["Nb", 0.1334, 0.1268, 0.9427], ["Nb", 0.9117, 0.1304, 0.7435], ["O", 0.0165, 0.069, 0.6569], ["O", 0.4998, 0.6431, 0.6517]]}, "structure_after_r2scan": {"lattice_angstrom": [[9.567, 5.524, 0.0], [-9.567, 5.524, 0.0], [0.0, 0.0, 49.194]], "sites_fractional": [["Ga", 0.9989, 0.5046, 0.5702], ["Ga", 0.1739, 0.8366, 0.5696], ["Ga", 0.9987, 0.0019, 0.5711], ["Ga", 0.1644, 0.3334, 0.5717], ["Ga", 0.3307, 0.6635, 0.5704], ["Ga", 0.3316, 0.1653, 0.5716], ["Ga", 0.4996, 0.5004, 0.5703], ["Ga", 0.6662, 0.8314, 0.5698], ["Ga", 0.4984, 1.0, 0.5696], ["Ga", 0.6696, 0.3346, 0.571], ["Ga", 0.8279, 0.6637, 0.5705], ["Ga", 0.8344, 0.1687, 0.5675], ["N", 0.167, 0.6666, 0.5566], ["N", 0.3353, 0.0038, 0.556], ["N", 0.1651, 0.1681, 0.5581], ["N", 0.3307, 0.4965, 0.5575], ["N", 0.4981, 0.8313, 0.558], ["N", 0.5009, 0.3332, 0.5588], ["N", 0.6641, 0.6648, 0.5562], ["N", 0.8326, 0.9995, 0.5569], ["N", 0.667, 0.1679, 0.5567], ["N", 0.8323, 0.5006, 0.5568], ["N", 0.0004, 0.8338, 0.5595], ["N", 0.0027, 0.3386, 0.5575], ["Ga", 0.1668, 0.6666, 0.5175], ["Ga", 0.3338, 0.0009, 0.5172], ["Ga", 0.1669, 0.1673, 0.5182], ["Ga", 0.3328, 0.4993, 0.5179], ["Ga", 0.4995, 0.8329, 0.5179], ["Ga", 0.5002, 0.3331, 0.5184], ["Ga", 0.6661, 0.666, 0.5173], ["Ga", 0.8332, 0.9994, 0.5174], ["Ga", 0.6662, 0.1671, 0.5174], ["Ga", 0.8331, 0.4999, 0.5176], ["Ga", 1.0, 0.8334, 0.5184], ["Ga", 0.0016, 0.3352, 0.5176], ["N", 0.0, 0.5, 0.5045], ["N", 0.1667, 0.8333, 0.5045], ["N", 0.0, 0.0, 0.5045], ["N", 0.1667, 0.3333, 0.5045], ["N", 0.3333, 0.6667, 0.5045], ["N", 0.3333, 0.1667, 0.5045], ["N", 0.5, 0.5, 0.5045], ["N", 0.6667, 0.8333, 0.5045], ["N", 0.5, 0.0, 0.5045], ["N", 0.6667, 0.3333, 0.5045], ["N", 0.8333, 0.6667, 0.5045], ["N", 0.8333, 0.1667, 0.5045], ["Ga", 0.0, 0.5, 0.4648], ["Ga", 0.1667, 0.8333, 0.4648], ["Ga", 0.0, 0.0, 0.4648], ["Ga", 0.1667, 0.3333, 0.4648], ["Ga", 0.3333, 0.6667, 0.4648], ["Ga", 0.3333, 0.1667, 0.4648], ["Ga", 0.5, 0.5, 0.4648], ["Ga", 0.6667, 0.8333, 0.4648], ["Ga", 0.5, 0.0, 0.4648], ["Ga", 0.6667, 0.3333, 0.4648], ["Ga", 0.8333, 0.6667, 0.4648], ["Ga", 0.8333, 0.1667, 0.4648], ["N", 0.1667, 0.6667, 0.4517], ["N", 0.3333, 1.0, 0.4517], ["N", 0.1667, 0.1667, 0.4517], ["N", 0.3333, 0.5, 0.4517], ["N", 0.5, 0.8333, 0.4517], ["N", 0.5, 0.3333, 0.4517], ["N", 0.6667, 0.6667, 0.4517], ["N", 0.8333, 1.0, 0.4517], ["N", 0.6667, 0.1667, 0.4517], ["N", 0.8333, 0.5, 0.4517], ["N", 0.0, 0.8333, 0.4517], ["N", 1.0, 0.3333, 0.4517], ["Ga", 0.1667, 0.6667, 0.412], ["Ga", 0.3333, 1.0, 0.412], ["Ga", 0.1667, 0.1667, 0.412], ["Ga", 0.3333, 0.5, 0.412], ["Ga", 0.5, 0.8333, 0.412], ["Ga", 0.5, 0.3333, 0.412], ["Ga", 0.6667, 0.6667, 0.412], ["Ga", 0.8333, 1.0, 0.412], ["Ga", 0.6667, 0.1667, 0.412], ["Ga", 0.8333, 0.5, 0.412], ["Ga", 0.0, 0.8333, 0.412], ["Ga", 1.0, 0.3333, 0.412], ["N", 0.0, 0.5, 0.399], ["N", 0.1667, 0.8333, 0.399], ["N", 0.0, 0.0, 0.399], ["N", 0.1667, 0.3333, 0.399], ["N", 0.3333, 0.6667, 0.399], ["N", 0.3333, 0.1667, 0.399], ["N", 0.5, 0.5, 0.399], ["N", 0.6667, 0.8333, 0.399], ["N", 0.5, 0.0, 0.399], ["N", 0.6667, 0.3333, 0.399], ["N", 0.8333, 0.6667, 0.399], ["N", 0.8333, 0.1667, 0.399], ["Ga", 0.0, 0.5, 0.3592], ["Ga", 0.1667, 0.8333, 0.3592], ["Ga", 0.0, 0.0, 0.3592], ["Ga", 0.1667, 0.3333, 0.3592], ["Ga", 0.3333, 0.6667, 0.3592], ["Ga", 0.3333, 0.1667, 0.3592], ["Ga", 0.5, 0.5, 0.3592], ["Ga", 0.6667, 0.8333, 0.3592], ["Ga", 0.5, 0.0, 0.3592], ["Ga", 0.6667, 0.3333, 0.3592], ["Ga", 0.8333, 0.6667, 0.3592], ["Ga", 0.8333, 0.1667, 0.3592], ["N", 0.1667, 0.6667, 0.3462], ["N", 0.3333, 1.0, 0.3462], ["N", 0.1667, 0.1667, 0.3462], ["N", 0.3333, 0.5, 0.3462], ["N", 0.5, 0.8333, 0.3462], ["N", 0.5, 0.3333, 0.3462], ["N", 0.6667, 0.6667, 0.3462], ["N", 0.8333, 1.0, 0.3462], ["N", 0.6667, 0.1667, 0.3462], ["N", 0.8333, 0.5, 0.3462], ["N", 0.0, 0.8333, 0.3462], ["N", 1.0, 0.3333, 0.3462], ["H", 0.3333, 1.0, 0.3254], ["H", 0.1667, 0.1667, 0.3254], ["H", 0.3333, 0.5, 0.3254], ["H", 0.5, 0.8333, 0.3254], ["H", 0.6667, 0.6667, 0.3254], ["H", 0.6667, 0.1667, 0.3254], ["H", 0.8333, 0.5, 0.3254], ["H", 0.0, 0.8333, 0.3254], ["H", 1.0, 0.3333, 0.3254], ["Ga", 0.0009, 0.4976, 0.998], ["Ga", 0.1632, 0.8332, 0.9988], ["Ga", 0.9991, 0.9994, 0.0019], ["Ga", 0.1664, 0.3324, 0.001], ["Ga", 0.3351, 0.6722, 0.9996], ["Ga", 0.3318, 0.1671, 0.9989], ["Ga", 0.5051, 0.5034, 0.9997], ["Ga", 0.6676, 0.8344, 0.0024], ["Ga", 0.4993, 0.0005, 0.0019], ["Ga", 0.6713, 0.3337, 0.0], ["Ga", 0.8366, 0.6602, 0.9992], ["Ga", 0.8349, 0.1664, 0.0001], ["N", 0.1651, 0.6664, 0.0118], ["N", 0.3306, 0.0004, 0.0124], ["N", 0.1676, 0.1668, 0.0138], ["N", 0.3363, 0.5029, 0.0118], ["N", 0.4999, 0.834, 0.0144], ["N", 0.5015, 0.3333, 0.0116], ["N", 0.6725, 0.668, 0.0129], ["N", 0.8341, 0.0017, 0.0138], ["N", 0.6686, 0.1668, 0.0137], ["N", 0.8368, 0.4969, 0.0134], ["N", 0.9968, 0.8313, 0.0133], ["N", 0.0, 0.3331, 0.013], ["Ga", 0.1659, 0.6664, 0.052], ["Ga", 0.3323, 1.0, 0.0524], ["Ga", 0.1672, 0.1668, 0.053], ["Ga", 0.334, 0.5009, 0.0522], ["Ga", 0.4995, 0.8332, 0.0534], ["Ga", 0.5002, 0.333, 0.0521], ["Ga", 0.6682, 0.6667, 0.0527], ["Ga", 0.8336, 0.0009, 0.0532], ["Ga", 0.6674, 0.1671, 0.0529], ["Ga", 0.8343, 0.4997, 0.0527], ["Ga", 0.9992, 0.8324, 0.0527], ["Ga", 0.9996, 0.3337, 0.0526], ["N", 0.0, 0.5, 0.0658], ["N", 0.1667, 0.8333, 0.0658], ["N", 0.0, 0.0, 0.0658], ["N", 0.1667, 0.3333, 0.0658], ["N", 0.3333, 0.6667, 0.0658], ["N", 0.3333, 0.1667, 0.0658], ["N", 0.5, 0.5, 0.0658], ["N", 0.6667, 0.8333, 0.0658], ["N", 0.5, 0.0, 0.0658], ["N", 0.6667, 0.3333, 0.0658], ["N", 0.8333, 0.6667, 0.0658], ["N", 0.8333, 0.1667, 0.0658], ["Ga", 0.0, 0.5, 0.1056], ["Ga", 0.1667, 0.8333, 0.1056], ["Ga", 0.0, 0.0, 0.1056], ["Ga", 0.1667, 0.3333, 0.1056], ["Ga", 0.3333, 0.6667, 0.1056], ["Ga", 0.3333, 0.1667, 0.1056], ["Ga", 0.5, 0.5, 0.1056], ["Ga", 0.6667, 0.8333, 0.1056], ["Ga", 0.5, 0.0, 0.1056], ["Ga", 0.6667, 0.3333, 0.1056], ["Ga", 0.8333, 0.6667, 0.1056], ["Ga", 0.8333, 0.1667, 0.1056], ["N", 0.1667, 0.6667, 0.1186], ["N", 0.3333, 1.0, 0.1186], ["N", 0.1667, 0.1667, 0.1186], ["N", 0.3333, 0.5, 0.1186], ["N", 0.5, 0.8333, 0.1186], ["N", 0.5, 0.3333, 0.1186], ["N", 0.6667, 0.6667, 0.1186], ["N", 0.8333, 1.0, 0.1186], ["N", 0.6667, 0.1667, 0.1186], ["N", 0.8333, 0.5, 0.1186], ["N", 0.0, 0.8333, 0.1186], ["N", 1.0, 0.3333, 0.1186], ["Ga", 0.1667, 0.6667, 0.1584], ["Ga", 0.3333, 1.0, 0.1584], ["Ga", 0.1667, 0.1667, 0.1584], ["Ga", 0.3333, 0.5, 0.1584], ["Ga", 0.5, 0.8333, 0.1584], ["Ga", 0.5, 0.3333, 0.1584], ["Ga", 0.6667, 0.6667, 0.1584], ["Ga", 0.8333, 1.0, 0.1584], ["Ga", 0.6667, 0.1667, 0.1584], ["Ga", 0.8333, 0.5, 0.1584], ["Ga", 0.0, 0.8333, 0.1584], ["Ga", 1.0, 0.3333, 0.1584], ["N", 0.0, 0.5, 0.1714], ["N", 0.1667, 0.8333, 0.1714], ["N", 0.0, 0.0, 0.1714], ["N", 0.1667, 0.3333, 0.1714], ["N", 0.3333, 0.6667, 0.1714], ["N", 0.3333, 0.1667, 0.1714], ["N", 0.5, 0.5, 0.1714], ["N", 0.6667, 0.8333, 0.1714], ["N", 0.5, 0.0, 0.1714], ["N", 0.6667, 0.3333, 0.1714], ["N", 0.8333, 0.6667, 0.1714], ["N", 0.8333, 0.1667, 0.1714], ["Ga", 0.0, 0.5, 0.2112], ["Ga", 0.1667, 0.8333, 0.2112], ["Ga", 0.0, 0.0, 0.2112], ["Ga", 0.1667, 0.3333, 0.2112], ["Ga", 0.3333, 0.6667, 0.2112], ["Ga", 0.3333, 0.1667, 0.2112], ["Ga", 0.5, 0.5, 0.2112], ["Ga", 0.6667, 0.8333, 0.2112], ["Ga", 0.5, 0.0, 0.2112], ["Ga", 0.6667, 0.3333, 0.2112], ["Ga", 0.8333, 0.6667, 0.2112], ["Ga", 0.8333, 0.1667, 0.2112], ["N", 0.1667, 0.6667, 0.2242], ["N", 0.3333, 1.0, 0.2242], ["N", 0.1667, 0.1667, 0.2242], ["N", 0.3333, 0.5, 0.2242], ["N", 0.5, 0.8333, 0.2242], ["N", 0.5, 0.3333, 0.2242], ["N", 0.6667, 0.6667, 0.2242], ["N", 0.8333, 1.0, 0.2242], ["N", 0.6667, 0.1667, 0.2242], ["N", 0.8333, 0.5, 0.2242], ["N", 0.0, 0.8333, 0.2242], ["N", 1.0, 0.3333, 0.2242], ["H", 0.3333, 1.0, 0.2449], ["H", 0.1667, 0.1667, 0.2449], ["H", 0.3333, 0.5, 0.2449], ["H", 0.5, 0.8333, 0.2449], ["H", 0.6667, 0.6667, 0.2449], ["H", 0.6667, 0.1667, 0.2449], ["H", 0.8333, 0.5, 0.2449], ["H", 0.0, 0.8333, 0.2449], ["H", 1.0, 0.3333, 0.2449], ["O", 0.5465, 0.5342, 0.963], ["O", 0.8933, 0.1891, 0.7688], ["Nb", 0.9564, 0.3534, 0.8654], ["Hf", 0.8289, 0.5014, 0.6348], ["O", 0.0182, 0.8191, 0.6912], ["O", 0.3147, 0.1295, 0.7798], ["Nb", 0.204, 0.0918, 0.7487], ["O", 0.4315, 0.5633, 0.8583], ["Nb", 0.3182, 0.4305, 0.8827], ["Hf", 0.3463, 0.0166, 0.6319], ["Hf", 0.4644, 0.0857, 0.7981], ["O", 0.1058, 0.9835, 0.919], ["Nb", 0.1039, 0.5262, 0.6875], ["O", 0.2841, 0.8319, 0.6577], ["O", 0.5805, 0.4265, 0.8561], ["O", 0.5122, 0.0114, 0.9647], ["O", 0.1482, 0.3132, 0.9639], ["O", 0.1151, 0.1938, 0.8124], ["O", 0.128, 0.8382, 0.9629], ["O", 0.7182, 0.7317, 0.8565], ["O", 0.0036, 0.0151, 0.7536], ["Nb", 0.8472, 0.4695, 0.933], ["O", 0.968, 0.3524, 0.8249], ["O", 0.429, 0.0333, 0.703], ["Hf", 0.6747, 0.1632, 0.6305], ["Hf", 0.8464, 0.2234, 0.6854], ["Nb", 0.5993, 0.6067, 0.8357], ["O", 0.7007, 0.3278, 0.963], ["O", 0.2133, 0.4374, 0.7093], ["O", 0.2086, 0.9424, 0.7353], ["O", 0.2338, 0.5628, 0.6559], ["O", 0.7032, 0.5499, 0.6538], ["O", 0.8627, 0.626, 0.9631], ["Nb", 0.533, 0.0249, 0.7303], ["Nb", 0.2882, 0.2219, 0.8263], ["Nb", 0.9823, 0.1693, 0.6289], ["O", 0.4784, 0.5056, 0.608], ["O", 0.1279, 0.484, 0.7707], ["O", 0.4179, 0.3849, 0.8131], ["Nb", 0.676, 0.6839, 0.6332], ["O", 0.5152, 0.023, 0.6065], ["Hf", 0.2278, 0.8822, 0.6942], ["O", 0.9794, 0.4217, 0.9093], ["O", 0.3037, 0.1745, 0.9615], ["O", 0.5743, 0.7181, 0.8061], ["O", 0.4501, 0.8466, 0.7424], ["O", 0.7951, 0.0954, 0.6524], ["O", 0.7811, 0.6247, 0.6066], ["O", 0.3452, 0.0864, 0.8287], ["O", 0.7212, 0.0878, 0.7176], ["O", 0.8478, 0.182, 0.6051], ["O", 0.1512, 0.4249, 0.8701], ["Nb", 0.9885, 0.7997, 0.9365], ["O", 0.1918, 0.6887, 0.7073], ["O", 0.9863, 0.0313, 0.6085], ["O", 0.2091, 0.3019, 0.7615], ["O", 0.3003, 0.6235, 0.6076], ["O", 0.0375, 0.3129, 0.6665], ["O", 0.8269, 0.1612, 0.9618], ["O", 0.4239, 0.6123, 0.7596], ["Nb", 0.2499, 0.4695, 0.7476], ["O", 0.3547, 0.7109, 0.9627], ["O", 0.4762, 0.9068, 0.7956], ["O", 0.1457, 0.326, 0.6113], ["O", 0.2191, 0.0183, 0.6646], ["O", 0.8584, 0.1801, 0.8724], ["Nb", 0.1105, 0.4088, 0.9329], ["O", 0.2678, 0.5321, 0.917], ["O", 0.998, 0.5398, 0.6072], ["O", 0.542, 0.1341, 0.7591], ["Nb", 0.7046, 0.4079, 0.8356], ["O", 0.7874, 0.3263, 0.6583], ["O", 0.6729, 0.8035, 0.606], ["O", 0.3086, 0.3576, 0.6588], ["O", 0.9979, 0.0085, 0.964], ["O", 0.7358, 0.2808, 0.9161], ["Nb", 0.3473, 0.5034, 0.6343], ["O", 0.8448, 0.4454, 0.8607], ["O", 0.5169, 0.1286, 0.6528], ["O", 0.7112, 0.4972, 0.917], ["O", 0.9455, 0.4043, 0.7069], ["O", 0.9706, 0.1551, 0.7107], ["O", 0.7036, 0.3362, 0.6084], ["O", 0.2586, 0.1966, 0.7168], ["O", 0.9854, 0.6566, 0.9171], ["Nb", 0.5169, 0.8258, 0.9421], ["O", 0.4534, 0.4482, 0.9091], ["O", 0.3158, 0.1397, 0.6078], ["O", 0.81, 0.8329, 0.6545], ["O", 0.2401, 0.8426, 0.6044], ["O", 0.802, 0.761, 0.9285], ["Hf", 0.1685, 0.2473, 0.6865], ["O", 0.6003, 0.9912, 0.9194], ["Nb", 0.6753, 0.1476, 0.9431], ["Nb", 0.6141, 0.5923, 0.9287], ["Hf", 0.0448, 0.3066, 0.7949], ["O", 0.6301, 0.2394, 0.8148], ["O", 0.7326, 0.5601, 0.8154], ["Nb", 0.005, 0.891, 0.6585], ["O", 0.023, 0.7802, 0.634], ["O", 0.5422, 0.7144, 0.9175], ["O", 0.2796, 0.2666, 0.8633], ["O", 0.7064, 0.902, 0.7584], ["O", 0.1296, 0.2579, 0.9149], ["O", 0.0108, 0.5748, 0.6606], ["O", 0.0066, 0.4741, 0.9599], ["Hf", 0.1709, 0.6772, 0.63], ["Nb", 0.5325, 0.7951, 0.7768], ["O", 0.6545, 0.8493, 0.9653], ["Nb", 0.1452, 0.1346, 0.9419], ["Nb", 0.8694, 0.0615, 0.7429], ["O", 0.043, 0.0934, 0.6594], ["O", 0.5046, 0.643, 0.6518]]}, "definitions": "The barrier for holes is the channel's valence edge less the insulator's, and that for electrons is the insulator's conduction edge less the channel's. By our own rule, the glass's valence edge passes over one filled level for every 20 anions, which in oxides usually puts it 0.2 to 0.7 eV under the highest, and with nitrogen can put it further. Its conduction edge passes over up to as many empty levels that are spread over fewer than ten atoms.", "run_times": ["r²SCAN and HSE06 on the channel's crystal (4 atoms): 11 s on 16 vCPUs (Intel Xeon).", "melt, quench and vibrations of the glass with PET-MAD, 6 runs (97 atoms): 1,146 to 1,656 s each on 4 vCPUs (Intel Xeon).", "r²SCAN relaxation of the glass in the DFT code, 6 runs (97 atoms): 334 to 784 s each on 16 vCPUs (AMD EPYC).", "levels of the glass in the DFT code, once with HSE06 and twice with dielectric-dependent PBE0, 6 runs (97 atoms): 303 to 665 s each on 16 vCPUs (AMD EPYC, Intel Xeon).", "melt and quench of the insulator on the channel with PET-MAD, 10 runs (281 atoms): 1,244 to 2,333 s each on 16 vCPUs (AMD EPYC).", "r²SCAN relaxation of the stack in the DFT code, 10 runs (371 atoms): 464 to 2,233 s each on 16 vCPUs (AMD EPYC, Intel Xeon)."]}